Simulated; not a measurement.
{"series": "Ions by the loss of L from AlBr3L (L neutral), in the gas", "what_changes": "the ligand L", "about": "These values are gathered from the members' own records, and the series may have further members that aren't given here. A pair of members is compared in the methods that have both. The methods disagree on it if two put it in opposite orders, each by more than any stated margin, and it's otherwise too close to tell if one is within that margin. Signs are counted likewise. A percentage is null where the mean size is within the margin. Agreement between methods doesn't show that they're right.", "quantities": [{"quantity": "the threshold at 0 K of dissociative ionisation, in eV", "methods_and_checks": ["A threshold is the least energy that an electron has to bring for the parts at rest, with no barrier or resonance calculated, and a negative one means that the step gives out energy. Single points in PySCF, in a triple-zeta basis with diffuse functions (quadruple zeta for CCSD(T)), on ωB97X-D3(BJ) structures, with a shared spin–orbit shift and, unless the value is vertical, zero-point energy. A member may never have been made. Each ion has the lowest form that any start reached. Other isomers weren't searched for, and may lie lower. The check that follows covers only the members that are marked as within it. On 16 measured thresholds of dissociative ionisation (of halomethanes, three hydrides and three carbonyls), ωB97M-V is off by a mean of 0.25 eV (2.1%), which passes the limit of 3% that was set beforehand, as do its trends."], "members": [{"member": "e⁻ + AlBr3(C2H4) → AlBr3⁺ + C2H4 + 2 e⁻ (L = C2H4, ethylene)", "ωB97M-V": 10.97, "PBE0-D3(BJ)": 10.84, "r²SCAN-D4": 10.76, "B2GP-PLYP-D3(BJ)": 10.91, "CCSD(T)": 11.02}, {"member": "e⁻ + AlBr3(CO) → AlBr3⁺ + CO + 2 e⁻ (L = CO, carbonyl)", "ωB97M-V": 10.87, "PBE0-D3(BJ)": 10.8, "r²SCAN-D4": 10.79, "B2GP-PLYP-D3(BJ)": 10.89, "CCSD(T)": 10.99}, {"member": "e⁻ + AlBr3(PMe3) → AlBr3⁺ + PMe3 + 2 e⁻ (L = PMe3, trimethylphosphine)", "ωB97M-V": 12.0, "PBE0-D3(BJ)": 12.0, "r²SCAN-D4": 11.88, "B2GP-PLYP-D3(BJ)": 12.1, "CCSD(T)": 12.13}, {"member": "e⁻ + AlBr3(NHMe2) → AlBr3⁺ + HNMe2 + 2 e⁻ (L = NHMe2, dimethylamine)", "ωB97M-V": 12.26, "PBE0-D3(BJ)": 12.09, "r²SCAN-D4": 12.03, "B2GP-PLYP-D3(BJ)": 12.27, "CCSD(T)": 12.41}, {"member": "e⁻ + AlBr3(py) → AlBr3⁺ + pyridine + 2 e⁻ (L = py, pyridine)", "ωB97M-V": 12.14, "PBE0-D3(BJ)": 11.99, "r²SCAN-D4": 11.95, "B2GP-PLYP-D3(BJ)": 12.18, "CCSD(T)": 12.3}, {"member": "e⁻ + AlBr3(NCMe) → AlBr3⁺ + MeCN + 2 e⁻ (L = NCMe, acetonitrile)", "ωB97M-V": 11.61, "PBE0-D3(BJ)": 11.48, "r²SCAN-D4": 11.46, "B2GP-PLYP-D3(BJ)": 11.63, "CCSD(T)": 11.73}, {"member": "e⁻ + AlBr3(OMe2) → AlBr3⁺ + Me2O + 2 e⁻ (L = OMe2, dimethyl ether)", "ωB97M-V": 11.79, "PBE0-D3(BJ)": 11.56, "r²SCAN-D4": 11.54, "B2GP-PLYP-D3(BJ)": 11.78, "CCSD(T)": 11.93}, {"member": "e⁻ + AlBr3(thf) → AlBr3⁺ + THF + 2 e⁻ (L = thf, tetrahydrofuran)", "ωB97M-V": 12.01, "PBE0-D3(BJ)": 11.78, "r²SCAN-D4": 11.76, "B2GP-PLYP-D3(BJ)": 12.01, "CCSD(T)": 12.14}, {"member": "e⁻ + AlBr3(SMe2) → AlBr3⁺ + Me2S + 2 e⁻ (L = SMe2, dimethyl sulfide)", "ωB97M-V": 11.68, "PBE0-D3(BJ)": 11.6, "r²SCAN-D4": 11.51, "B2GP-PLYP-D3(BJ)": 11.71, "CCSD(T)": 11.79}], "agreement": {"margin": 0.05, "all methods": {"on_each_member's_sign": {"agree": 9, "disagree": 0}, "on_each_pair's_order": {"agree": 31, "disagree": 0, "too_close_to_tell": 5}}, "PBE0-D3(BJ) against ωB97M-V": {"on_each_member's_sign": {"agree": 9, "disagree": 0}, "on_each_pair's_order": {"agree": 32, "disagree": 0, "too_close_to_tell": 4}, "mean_difference": -0.132, "mean_absolute_difference_as_percent_of_the_mean_size": 1.1, "mean_absolute_difference_in_changes_between_members_as_percent_of_their_mean_size": 15.7}, "r²SCAN-D4 against ωB97M-V": {"on_each_member's_sign": {"agree": 9, "disagree": 0}, "on_each_pair's_order": {"agree": 32, "disagree": 0, "too_close_to_tell": 4}, "mean_difference": -0.183, "mean_absolute_difference_as_percent_of_the_mean_size": 1.6, "mean_absolute_difference_in_changes_between_members_as_percent_of_their_mean_size": 12.5}, "B2GP-PLYP-D3(BJ) against ωB97M-V": {"on_each_member's_sign": {"agree": 9, "disagree": 0}, "on_each_pair's_order": {"agree": 34, "disagree": 0, "too_close_to_tell": 2}, "mean_difference": 0.0167, "mean_absolute_difference_as_percent_of_the_mean_size": 0.3, "mean_absolute_difference_in_changes_between_members_as_percent_of_their_mean_size": 8.4}, "CCSD(T) against ωB97M-V": {"on_each_member's_sign": {"agree": 9, "disagree": 0}, "on_each_pair's_order": {"agree": 34, "disagree": 0, "too_close_to_tell": 2}, "mean_difference": 0.123, "mean_absolute_difference_as_percent_of_the_mean_size": 1.1, "mean_absolute_difference_in_changes_between_members_as_percent_of_their_mean_size": 6.0}}}, {"quantity": "the threshold at 0 K of dissociative attachment, with the electron on what remains, in eV", "methods_and_checks": ["A threshold is the least energy that an electron has to bring for the parts at rest, with no barrier or resonance calculated, and a negative one means that the step gives out energy. Single points in PySCF, in a triple-zeta basis with diffuse functions (quadruple zeta for CCSD(T)), on ωB97X-D3(BJ) structures, with a shared spin–orbit shift and, unless the value is vertical, zero-point energy. A member may never have been made. Each ion has the lowest form that any start reached. Other isomers weren't searched for, and may lie lower. Thresholds of attachment aren't checked against measurements."], "members": [{"member": "e⁻ + AlBr3(C2H4) → AlBr3⁻ + C2H4 (L = C2H4, ethylene)", "ωB97M-V": -0.9, "PBE0-D3(BJ)": -1.05, "r²SCAN-D4": -1.12, "B2GP-PLYP-D3(BJ)": -0.99, "CCSD(T)": -1.05}, {"member": "e⁻ + AlBr3(CO) → AlBr3⁻ + CO (L = CO, carbonyl)", "ωB97M-V": -1.01, "PBE0-D3(BJ)": -1.09, "r²SCAN-D4": -1.1, "B2GP-PLYP-D3(BJ)": -1.02, "CCSD(T)": -1.08}, {"member": "e⁻ + AlBr3(PMe3) → AlBr3⁻ + PMe3 (L = PMe3, trimethylphosphine)", "ωB97M-V": 0.12, "PBE0-D3(BJ)": 0.11, "r²SCAN-D4": -0.01, "B2GP-PLYP-D3(BJ)": 0.19, "CCSD(T)": 0.06}, {"member": "e⁻ + AlBr3(NHMe2) → AlBr3⁻ + HNMe2 (L = NHMe2, dimethylamine)", "ωB97M-V": 0.39, "PBE0-D3(BJ)": 0.2, "r²SCAN-D4": 0.14, "B2GP-PLYP-D3(BJ)": 0.36, "CCSD(T)": 0.34}, {"member": "e⁻ + AlBr3(py) → AlBr3⁻ + pyridine (L = py, pyridine)", "ωB97M-V": 0.27, "PBE0-D3(BJ)": 0.1, "r²SCAN-D4": 0.06, "B2GP-PLYP-D3(BJ)": 0.27, "CCSD(T)": 0.23}, {"member": "e⁻ + AlBr3(NCMe) → AlBr3⁻ + MeCN (L = NCMe, acetonitrile)", "ωB97M-V": -0.26, "PBE0-D3(BJ)": -0.41, "r²SCAN-D4": -0.42, "B2GP-PLYP-D3(BJ)": -0.28, "CCSD(T)": -0.34}, {"member": "e⁻ + AlBr3(OMe2) → AlBr3⁻ + Me2O (L = OMe2, dimethyl ether)", "ωB97M-V": -0.08, "PBE0-D3(BJ)": -0.33, "r²SCAN-D4": -0.34, "B2GP-PLYP-D3(BJ)": -0.12, "CCSD(T)": -0.14}, {"member": "e⁻ + AlBr3(thf) → AlBr3⁻ + THF (L = thf, tetrahydrofuran)", "ωB97M-V": 0.14, "PBE0-D3(BJ)": -0.11, "r²SCAN-D4": -0.12, "B2GP-PLYP-D3(BJ)": 0.11, "CCSD(T)": 0.07}, {"member": "e⁻ + AlBr3(SMe2) → AlBr3⁻ + Me2S (L = SMe2, dimethyl sulfide)", "ωB97M-V": -0.2, "PBE0-D3(BJ)": -0.29, "r²SCAN-D4": -0.38, "B2GP-PLYP-D3(BJ)": -0.19, "CCSD(T)": -0.28}], "agreement": {"margin": 0.05, "all methods": {"on_each_member's_sign": {"agree": 7, "disagree": 1, "too_close_to_tell": 1}, "on_each_pair's_order": {"agree": 31, "disagree": 0, "too_close_to_tell": 5}}, "PBE0-D3(BJ) against ωB97M-V": {"on_each_member's_sign": {"agree": 8, "disagree": 1}, "on_each_pair's_order": {"agree": 32, "disagree": 0, "too_close_to_tell": 4}, "mean_difference": -0.149, "mean_absolute_difference_as_percent_of_the_mean_size": 39.8, "mean_absolute_difference_in_changes_between_members_as_percent_of_their_mean_size": 16.5}, "r²SCAN-D4 against ωB97M-V": {"on_each_member's_sign": {"agree": 7, "disagree": 1, "too_close_to_tell": 1}, "on_each_pair's_order": {"agree": 32, "disagree": 0, "too_close_to_tell": 4}, "mean_difference": -0.196, "mean_absolute_difference_as_percent_of_the_mean_size": 52.2, "mean_absolute_difference_in_changes_between_members_as_percent_of_their_mean_size": 12.6}, "B2GP-PLYP-D3(BJ) against ωB97M-V": {"on_each_member's_sign": {"agree": 9, "disagree": 0}, "on_each_pair's_order": {"agree": 34, "disagree": 0, "too_close_to_tell": 2}, "mean_difference": -0.0156, "mean_absolute_difference_as_percent_of_the_mean_size": 8.9, "mean_absolute_difference_in_changes_between_members_as_percent_of_their_mean_size": 8.5}, "CCSD(T) against ωB97M-V": {"on_each_member's_sign": {"agree": 9, "disagree": 0}, "on_each_pair's_order": {"agree": 34, "disagree": 0, "too_close_to_tell": 2}, "mean_difference": -0.0733, "mean_absolute_difference_as_percent_of_the_mean_size": 19.6, "mean_absolute_difference_in_changes_between_members_as_percent_of_their_mean_size": 5.7}}}]}